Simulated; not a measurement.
{"material": "amorphous SiO₂/largely crystalline HfO₂ with an oxide layer of 50% Ca and 50% La", "family": "dipole layers between amorphous silica and largely crystalline hafnia", "design": {"dopant": "Ca", "codopant": "La", "share": 50}, "added_cations_1e14_per_cm2": {"Ca": 3.63, "La": 3.63}, "method": "Learned potentials made this structure. NEP89 quenched the two films, and PET-MAD relaxed them, and then, with every mass set to 25 u, melted the middle of the stack at 5000 K, held it at 3200 K for 4.5 ps, cooled it to 1400 K in 9 ps and then to 100 K, and relaxed it. r²SCAN at 500 eV (PAW, Γ point, dipole correction) then relaxed it for up to 12 steps, towards 0.12 eV/Å. Atoms tagged 0 stayed where the potentials put them, and those tagged 2 moved as one body. The undoped stacks' and crystalline oxides' values were calculated beforehand in the DFT code, with the same PAW files. A threshold shift is the vacuum step of a blank, which is the same stack with a layer of HfO₂, less this stack's.", "check_against_measurements": "This method missed its check: for six elements, differences between mean shifts were 0.32 V off, where 0.25 was allowed and predicting no change gives 0.44. That supports a large change's direction, and not its size. The other quantities are unchecked. No measured shift was compared for Ca.", "limits": "There is no silicon channel, gate metal or fixed charge, and the layer was put at the interface by hand. The potentials have no explicit long-range electrostatics. PET-MAD's energies favour large dipoles more than r²SCAN's do, so it probably exaggerates differences between layers. The slab's free faces can set its gap. The melt's height is fixed by an assumed volume for each oxide, which the added thickness mostly repeats.", "note": "This is one small glass. Its step scatters from glass to glass by 0.6 to 1.2 V, depending on the layer, so only the mean of many is a prediction. A state's shares are as the DFT code divides it among the atoms, and another division would give other shares.", "zero_of_the_shifts": "The blank only adds HfO₂ to HfO₂, which should shift nothing, yet its vacuum step lies 0.26 ± 0.05 V from that of the stack with no layer, for an unknown cause. So the zero of these shifts is unsure by about that much, and those from the blank were mostly more negative than the measured ones.", "threshold_shift_of_all_cells_V": {"mean": -0.722, "standard_error": 0.076, "cells": 127, "mean_from_the_stack_with_no_layer": -0.454}, "r2SCAN": {"vacuum_step_hafnia_less_silica_eV": -1.177, "slab_gap_eV": 3.647, "highest_filled_state_shares": {"O": 0.92, "Si": 0.0, "Hf": 0.01, "La": 0.04, "Ca": 0.02}, "lowest_empty_state_shares": {"O": 0.39, "Si": 0.0, "Hf": 0.61, "La": 0.0, "Ca": 0.0}, "threshold_shift_V": -0.238, "largest_force_left_eV_per_angstrom": 1.166, "dopants": {"Ca": {"effective_coordination_number": 5.43, "oxygen_bond_angstrom": 2.383, "share_of_its_oxygens_on_Si": 0.38, "share_of_its_oxygens_on_Hf": 0.56}, "La": {"effective_coordination_number": 4.75, "oxygen_bond_angstrom": 2.387, "share_of_its_oxygens_on_Si": 0.39, "share_of_its_oxygens_on_Hf": 0.56}}, "Si_O_Si_bridges": 44, "oxygens_on_one_Si": 8, "O_O_bonds": 0}, "structure_from_the_learned_potentials": {"cell_angstrom": [10.5, 10.5, 29.0], "elements": "O O O O O Si Si O Si Si Si O Si Si O O O Si O Si Si O O Si Si Si O O O O O Si O O O O O O O O Si O O O Si O O O O O O O O Si O O O Si Si O Si Si Si O Si O Si O O O O O Hf O O O Hf O Hf O O O O O O O Hf O O O Hf Hf O O O O Hf O O O O O O Hf Hf O Hf O Hf O O Hf O O Hf Hf O O Hf O Hf O Hf O Hf O Hf O O Hf O Hf O O Hf O O O O O O O Hf Hf O La Ca Ca O O O La La La O Ca O O O O Ca O", "tags": "101011000000111100101101001100010011001110100001010111001011010010110110211222221212112212212221212111111112222111222112211211122212121221211211111111111111111111", "positions_angstrom": [[10.136, 7.785, 11.205], [6.463, 9.793, 5.235], [7.548, 3.741, 11.804], [7.145, 3.904, 5.616], [3.407, 4.448, 12.725], [9.445, 0.793, 9.017], [5.062, 9.721, 6.073], [4.737, 3.018, 6.159], [2.286, 0.317, 6.153], [1.471, 7.931, 7.422], [6.609, 5.971, 8.508], [3.157, 4.156, 7.889], [2.176, 5.21, 11.986], [9.338, 7.37, 12.599], [1.202, 8.141, 9.029], [2.381, 6.786, 12.348], [5.326, 6.929, 8.134], [5.747, 4.28, 6.351], [4.246, 8.45, 11.454], [3.699, 2.698, 7.349], [0.561, 8.796, 10.358], [4.7, 2.755, 11.198], [3.79, 0.089, 5.517], [4.269, 3.08, 12.754], [8.681, 3.822, 6.184], [6.807, 9.943, 8.503], [10.125, 10.115, 9.939], [6.242, 9.336, 9.903], [4.597, 8.189, 5.964], [6.177, 4.528, 7.902], [0.676, 4.201, 8.528], [3.931, 1.89, 10.07], [8.748, 3.639, 7.804], [8.982, 10.395, 5.296], [10.068, 6.899, 13.948], [5.613, 3.572, 13.568], [1.889, 9.407, 6.865], [8.011, 6.479, 7.788], [9.774, 2.204, 9.743], [7.815, 0.63, 9.085], [2.152, 4.042, 9.198], [4.516, 2.015, 8.568], [5.912, 10.378, 12.33], [9.978, 0.842, 7.512], [9.97, 1.032, 5.896], [5.452, 10.163, 7.612], [8.366, 7.775, 5.473], [2.418, 2.56, 9.908], [2.732, 6.909, 7.17], [1.729, 9.254, 11.406], [0.962, 0.732, 5.289], [2.862, 8.965, 13.732], [4.019, 0.329, 10.471], [2.843, 8.323, 12.265], [9.45, 2.54, 5.537], [2.49, 1.681, 7.026], [8.335, 6.172, 12.154], [7.912, 9.303, 5.814], [7.955, 5.113, 11.043], [6.812, 5.771, 10.086], [9.066, 6.73, 6.528], [7.242, 3.372, 13.372], [4.341, 6.862, 6.824], [4.889, 5.607, 5.919], [5.136, 9.766, 11.09], [9.337, 5.275, 5.846], [9.738, 3.697, 9.064], [0.832, 4.588, 12.554], [0.046, 7.358, 6.858], [2.36, 5.14, 10.347], [9.228, 4.77, 10.12], [7.828, 9.237, 7.448], [9.528, 9.477, 22.225], [9.163, 7.571, 17.957], [5.691, 2.201, 16.426], [0.141, 0.727, 21.945], [6.86, 7.726, 23.316], [5.708, 2.477, 23.755], [4.269, 2.475, 22.235], [2.9, 9.468, 23.697], [8.96, 9.495, 19.899], [0.456, 5.977, 23.761], [9.322, 2.493, 20.053], [5.709, 5.98, 23.755], [3.819, 7.666, 18.162], [6.822, 2.67, 19.53], [6.861, 4.227, 23.321], [2.899, 5.972, 23.709], [4.477, 9.342, 16.196], [0.142, 4.225, 21.948], [9.526, 2.477, 22.228], [2.51, 7.79, 19.664], [2.863, 0.725, 21.75], [5.389, 4.225, 21.939], [2.9, 2.467, 23.714], [1.373, 9.48, 19.936], [9.527, 5.977, 22.224], [6.892, 4.808, 17.804], [0.457, 2.474, 23.765], [1.585, 2.761, 19.288], [9.597, 4.314, 18.133], [3.974, 2.405, 20.153], [4.881, 6.214, 16.331], [5.238, 2.222, 18.288], [0.132, 6.106, 18.08], [7.384, 10.01, 15.272], [10.423, 9.506, 18.147], [5.39, 7.723, 21.93], [4.272, 5.973, 22.234], [2.866, 7.713, 21.749], [8.148, 2.481, 23.693], [7.981, 7.576, 19.63], [6.32, 0.324, 18.71], [4.056, 5.997, 20.113], [1.609, 7.722, 23.334], [1.607, 4.222, 23.341], [8.116, 4.227, 21.736], [4.278, 4.145, 18.204], [5.344, 6.061, 18.358], [8.116, 0.731, 21.736], [6.857, 0.728, 23.318], [9.342, 6.041, 20.064], [2.498, 0.731, 19.612], [8.148, 9.478, 23.686], [2.923, 4.218, 19.683], [3.818, 0.748, 18.119], [7.978, 0.934, 19.63], [2.864, 4.215, 21.757], [0.458, 9.475, 23.762], [4.273, 9.473, 22.227], [10.055, 9.482, 16.222], [1.609, 0.723, 23.336], [1.112, 0.639, 18.078], [0.144, 7.728, 21.94], [8.001, 4.357, 19.485], [5.709, 9.477, 23.748], [8.148, 5.981, 23.688], [3.947, 9.452, 20.03], [8.119, 7.725, 21.733], [6.427, 7.976, 18.362], [6.776, 5.973, 19.971], [5.387, 0.727, 21.933], [10.479, 2.409, 18.046], [4.954, 9.441, 18.092], [7.931, 4.34, 14.462], [10.361, 4.559, 14.619], [5.466, 0.531, 14.715], [1.779, 0.483, 13.308], [0.935, 5.718, 16.347], [7.553, 1.844, 13.698], [3.607, 1.828, 13.483], [3.048, 7.553, 15.888], [8.333, 0.222, 12.211], [8.302, 8.181, 15.495], [8.407, 8.602, 13.04], [5.971, 4.322, 15.792], [10.132, 0.713, 13.363], [0.033, 2.653, 16.113], [9.062, 0.907, 17.95], [1.601, 5.817, 19.436], [9.1, 0.978, 15.417], [1.262, 7.937, 17.949]]}, "structure_after_r2SCAN": {"cell_angstrom": [10.5, 10.5, 29.0], "elements": "O O O O O Si Si O Si Si Si O Si Si O O O Si O Si Si O O Si Si Si O O O O O Si O O O O O O O O Si O O O Si O O O O O O O O Si O O O Si Si O Si Si Si O Si O Si O O O O O Hf O O O Hf O Hf O O O O O O O Hf O O O Hf Hf O O O O Hf O O O O O O Hf Hf O Hf O Hf O O Hf O O Hf Hf O O Hf O Hf O Hf O Hf O Hf O O Hf O Hf O O Hf O O O O O O O Hf Hf O La Ca Ca O O O La La La O Ca O O O O Ca O", "tags": "101011000000111100101101001100010011001110100001010111001011010010110110211222221212112212212221212111111112222111222112211211122212121221211211111111111111111111", "positions_angstrom": [[10.012, 7.998, 11.23], [6.463, 9.793, 5.235], [7.555, 3.816, 11.667], [7.145, 3.904, 5.616], [3.424, 4.7, 12.656], [9.399, 0.862, 8.98], [5.062, 9.721, 6.073], [4.737, 3.018, 6.159], [2.286, 0.317, 6.153], [1.471, 7.931, 7.422], [6.609, 5.971, 8.508], [3.157, 4.156, 7.889], [2.21, 5.458, 11.874], [9.181, 7.594, 12.592], [1.118, 8.117, 9.005], [2.349, 7.022, 12.312], [5.326, 6.929, 8.134], [5.747, 4.28, 6.351], [4.259, 8.576, 11.543], [3.699, 2.698, 7.349], [0.508, 8.871, 10.296], [4.652, 2.831, 11.224], [3.79, 0.089, 5.517], [4.22, 3.291, 12.747], [8.681, 3.822, 6.184], [6.807, 9.943, 8.503], [10.074, 10.172, 9.855], [6.254, 9.341, 9.902], [4.597, 8.189, 5.964], [6.177, 4.528, 7.902], [0.676, 4.201, 8.528], [3.918, 1.944, 10.082], [8.748, 3.639, 7.804], [8.982, 10.395, 5.296], [9.94, 7.195, 13.945], [5.644, 3.801, 13.458], [1.889, 9.407, 6.865], [8.011, 6.479, 7.788], [9.715, 2.254, 9.757], [7.771, 0.692, 9.024], [2.16, 4.095, 9.192], [4.516, 2.015, 8.568], [6.001, 10.509, 12.255], [9.978, 0.842, 7.512], [9.97, 1.032, 5.896], [5.452, 10.163, 7.612], [8.366, 7.775, 5.473], [2.418, 2.632, 9.914], [2.732, 6.909, 7.17], [1.729, 9.374, 11.196], [0.962, 0.732, 5.289], [2.704, 9.3, 13.648], [4.063, 0.387, 10.448], [2.76, 8.598, 12.206], [9.45, 2.54, 5.537], [2.49, 1.681, 7.026], [8.332, 6.273, 12.144], [7.912, 9.303, 5.814], [7.984, 5.228, 11.001], [6.799, 5.861, 10.091], [9.066, 6.73, 6.528], [7.245, 3.445, 13.222], [4.341, 6.862, 6.824], [4.889, 5.607, 5.919], [5.163, 9.846, 11.085], [9.337, 5.275, 5.846], [9.73, 3.75, 9.068], [0.838, 4.837, 12.385], [0.046, 7.358, 6.858], [2.416, 5.285, 10.249], [9.248, 4.893, 10.066], [7.828, 9.237, 7.448], [10.091, 10.081, 21.812], [9.753, 8.137, 17.596], [6.296, 2.675, 16.124], [0.704, 1.332, 21.533], [7.422, 8.331, 22.903], [6.271, 3.081, 23.342], [4.832, 3.079, 21.823], [3.463, 10.073, 23.285], [9.52, 10.074, 19.517], [1.019, 6.582, 23.348], [9.9, 3.098, 19.635], [6.272, 6.585, 23.342], [4.442, 8.22, 17.8], [7.406, 3.293, 19.123], [7.423, 4.832, 22.908], [3.462, 6.576, 23.296], [4.532, 9.931, 15.82], [0.704, 4.83, 21.536], [10.088, 3.082, 21.815], [3.104, 8.408, 19.261], [3.426, 1.33, 21.337], [5.951, 4.829, 21.526], [3.463, 3.072, 23.301], [1.943, 10.07, 19.531], [10.09, 6.582, 21.811], [7.549, 5.467, 17.363], [1.019, 3.079, 23.352], [2.184, 3.358, 18.793], [10.205, 4.867, 17.651], [4.532, 2.999, 19.749], [5.557, 6.861, 15.958], [5.807, 2.75, 17.958], [0.73, 6.671, 17.712], [7.224, 10.406, 15.847], [10.936, 10.073, 17.742], [5.953, 8.328, 21.517], [4.834, 6.578, 21.822], [3.429, 8.317, 21.337], [8.71, 3.085, 23.28], [8.549, 8.162, 19.242], [6.81, 0.894, 18.468], [4.644, 6.566, 19.717], [2.171, 8.327, 22.922], [2.17, 4.826, 22.928], [8.679, 4.831, 21.323], [4.897, 4.737, 17.777], [5.947, 6.672, 17.989], [8.679, 1.336, 21.323], [7.42, 1.332, 22.906], [9.927, 6.617, 19.643], [3.078, 1.3, 19.187], [8.71, 10.082, 23.273], [3.525, 4.804, 19.265], [4.371, 1.325, 17.697], [8.496, 1.52, 19.272], [3.427, 4.819, 21.344], [1.02, 10.079, 23.349], [4.836, 10.078, 21.814], [10.427, 10.133, 15.859], [2.172, 1.327, 22.924], [1.679, 1.19, 17.643], [0.707, 8.332, 21.528], [8.603, 4.947, 19.048], [6.271, 10.081, 23.336], [8.711, 6.585, 23.275], [4.529, 10.05, 19.573], [8.681, 8.329, 21.321], [7.045, 8.548, 17.913], [7.358, 6.551, 19.582], [5.949, 1.331, 21.521], [11.028, 2.924, 17.653], [5.534, 10.011, 17.537], [8.14, 4.272, 14.281], [10.496, 4.921, 14.454], [5.502, 0.891, 14.435], [1.53, 0.855, 14.326], [1.46, 6.264, 15.945], [7.403, 1.881, 13.468], [3.544, 2.118, 13.6], [3.454, 7.89, 15.552], [8.496, 0.385, 12.028], [8.409, 8.643, 15.523], [8.202, 8.798, 13.02], [6.297, 4.818, 15.517], [10.006, 1.031, 13.402], [0.452, 2.921, 15.686], [9.586, 1.466, 17.624], [2.209, 6.406, 19.027], [8.839, 1.55, 15.354], [1.829, 8.516, 17.534]]}, "run_times": ["melt and quench of 2 cells with the learned potential PET-MAD, 64 runs (162 atoms): 2,109 to 5,651 s each on 4 vCPUs (AMD EPYC, Intel Xeon).", "r²SCAN relaxation, 128 runs (162 atoms): 99 to 1,797 s each on 16 vCPUs (AMD EPYC, Intel Xeon).", "HSE06 single point, 4 runs (162 atoms): 420 to 709 s each on 16 vCPUs (AMD EPYC)."]}